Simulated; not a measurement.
{"series": "on β-Si₃N₄(0001) with 6.0 NH₂ and 6.0 NH per nm²: SiMe₂(NMe₂)₂ binds at N–H and loses L as HL", "what_changes": "which ligand L reacts", "about": "These values are gathered from the members' own records, and the series may have further members that aren't given here. A pair of members is compared in the methods that have both. The methods disagree on it if two put it in opposite orders, each by more than any stated margin, and it's otherwise too close to tell if one is within that margin. Signs are counted likewise. A percentage is null where the mean size is within the margin. Agreement between methods doesn't show that they're right.", "quantities": [{"quantity": "the barrier from the lowest earlier minimum on the surface to the saddle, in eV", "methods_and_checks": ["Plane-wave PAW DFT on slabs in the DFT code, with no zero-point terms. A learned potential proposed the structures, r²SCAN+rVV10 converged them, and any other method is a single point on those. This sort of step missed our check against measurements. Against 4 measured apparent activation energies, of silanes with silica's OH and of water with Al–CH₃, with zero-point terms added, r²SCAN+rVV10 was off by 0.27 eV on average (31% of their mean size), and too low in 2. On the same structures the error was 0.26 eV (30%) in HSE06-D3(BJ), 0.28 eV (33%) in rev-vdW-DF2, 0.48 eV (56%) in RPBE. Of 5 differences over 0.3 eV between those cases, r²SCAN+rVV10 had the right sign in 3, and was off by 0.45 eV (55%) on average. One reference was measured in supercritical CO₂, and one is our slope through two measured rates. No barrier of a metal precursor, or on a nitride, was checked. As a rough test of energies, one molecule's ligand exchanges in r²SCAN+rVV10 released this share of a whole cycle's measured heat, which includes the film's condensation: 72% for Al₂O₃. RPBE has no dispersion term, so can put a state that dispersion binds, as it does a large adsorbed molecule, far too high. The methods' agreement is therefore also counted without it. A value “on a cluster” is a hybrid's on the slab, corrected to the named method on a cluster that is cut from it, and so isn't independent of that hybrid's."], "members": [{"member": "Me", "r²SCAN+rVV10": 2.66, "CCSD(T) on a cluster": 2.71, "HSE06-D3(BJ)": 2.65, "rev-vdW-DF2": 2.7, "RPBE": 3.4, "ωB97M-V": 2.71}, {"member": "NMe₂", "r²SCAN+rVV10": 1.72, "CCSD(T) on a cluster": 1.76, "HSE06-D3(BJ)": 1.73, "rev-vdW-DF2": 1.69, "RPBE": 2.44, "ωB97M-V": 1.76}], "agreement": {"margin": 0.03, "all methods but CCSD(T) on a cluster and RPBE": {"on_each_member's_sign": {"agree": 2, "disagree": 0}, "on_each_pair's_order": {"agree": 1, "disagree": 0}}, "all methods": {"on_each_member's_sign": {"agree": 2, "disagree": 0}, "on_each_pair's_order": {"agree": 1, "disagree": 0}}, "HSE06-D3(BJ) against r²SCAN+rVV10": {"on_each_member's_sign": {"agree": 2, "disagree": 0}, "on_each_pair's_order": {"agree": 1, "disagree": 0}, "mean_difference": 0.0, "mean_absolute_difference_as_percent_of_the_mean_size": 0.5, "mean_absolute_difference_in_changes_between_members_as_percent_of_their_mean_size": 2.1}, "rev-vdW-DF2 against r²SCAN+rVV10": {"on_each_member's_sign": {"agree": 2, "disagree": 0}, "on_each_pair's_order": {"agree": 1, "disagree": 0}, "mean_difference": 0.005, "mean_absolute_difference_as_percent_of_the_mean_size": 1.6, "mean_absolute_difference_in_changes_between_members_as_percent_of_their_mean_size": 7.4}, "ωB97M-V against r²SCAN+rVV10": {"on_each_member's_sign": {"agree": 2, "disagree": 0}, "on_each_pair's_order": {"agree": 1, "disagree": 0}, "mean_difference": 0.045, "mean_absolute_difference_as_percent_of_the_mean_size": 2.1, "mean_absolute_difference_in_changes_between_members_as_percent_of_their_mean_size": 1.1}, "CCSD(T) on a cluster against r²SCAN+rVV10": {"on_each_member's_sign": {"agree": 2, "disagree": 0}, "on_each_pair's_order": {"agree": 1, "disagree": 0}, "mean_difference": 0.045, "mean_absolute_difference_as_percent_of_the_mean_size": 2.1, "mean_absolute_difference_in_changes_between_members_as_percent_of_their_mean_size": 1.1}, "RPBE against r²SCAN+rVV10": {"on_each_member's_sign": {"agree": 2, "disagree": 0}, "on_each_pair's_order": {"agree": 1, "disagree": 0}, "mean_difference": 0.73, "mean_absolute_difference_as_percent_of_the_mean_size": 33.3, "mean_absolute_difference_in_changes_between_members_as_percent_of_their_mean_size": 2.1}}}, {"quantity": "the largest rise on the whole way from the reactants to the products, any desorption included, in eV", "methods_and_checks": ["Plane-wave PAW DFT on slabs in the DFT code, with no zero-point terms. A learned potential proposed the structures, r²SCAN+rVV10 converged them, and any other method is a single point on those. This sort of step missed our check against measurements. Against 4 measured apparent activation energies, of silanes with silica's OH and of water with Al–CH₃, with zero-point terms added, r²SCAN+rVV10 was off by 0.27 eV on average (31% of their mean size), and too low in 2. On the same structures the error was 0.26 eV (30%) in HSE06-D3(BJ), 0.28 eV (33%) in rev-vdW-DF2, 0.48 eV (56%) in RPBE. Of 5 differences over 0.3 eV between those cases, r²SCAN+rVV10 had the right sign in 3, and was off by 0.45 eV (55%) on average. One reference was measured in supercritical CO₂, and one is our slope through two measured rates. No barrier of a metal precursor, or on a nitride, was checked. As a rough test of energies, one molecule's ligand exchanges in r²SCAN+rVV10 released this share of a whole cycle's measured heat, which includes the film's condensation: 72% for Al₂O₃. RPBE has no dispersion term, so can put a state that dispersion binds, as it does a large adsorbed molecule, far too high. The methods' agreement is therefore also counted without it. A value “on a cluster” is a hybrid's on the slab, corrected to the named method on a cluster that is cut from it, and so isn't independent of that hybrid's."], "members": [{"member": "Me", "r²SCAN+rVV10": 2.66, "CCSD(T) on a cluster": 2.71, "HSE06-D3(BJ)": 2.65, "rev-vdW-DF2": 2.7, "RPBE": 3.72, "ωB97M-V": 2.71}, {"member": "NMe₂", "r²SCAN+rVV10": 1.72, "CCSD(T) on a cluster": 1.76, "HSE06-D3(BJ)": 1.73, "rev-vdW-DF2": 1.69, "RPBE": 2.75, "ωB97M-V": 1.76}], "agreement": {"margin": 0.03, "all methods but CCSD(T) on a cluster and RPBE": {"on_each_member's_sign": {"agree": 2, "disagree": 0}, "on_each_pair's_order": {"agree": 1, "disagree": 0}}, "all methods": {"on_each_member's_sign": {"agree": 2, "disagree": 0}, "on_each_pair's_order": {"agree": 1, "disagree": 0}}, "HSE06-D3(BJ) against r²SCAN+rVV10": {"on_each_member's_sign": {"agree": 2, "disagree": 0}, "on_each_pair's_order": {"agree": 1, "disagree": 0}, "mean_difference": 0.0, "mean_absolute_difference_as_percent_of_the_mean_size": 0.5, "mean_absolute_difference_in_changes_between_members_as_percent_of_their_mean_size": 2.1}, "rev-vdW-DF2 against r²SCAN+rVV10": {"on_each_member's_sign": {"agree": 2, "disagree": 0}, "on_each_pair's_order": {"agree": 1, "disagree": 0}, "mean_difference": 0.005, "mean_absolute_difference_as_percent_of_the_mean_size": 1.6, "mean_absolute_difference_in_changes_between_members_as_percent_of_their_mean_size": 7.4}, "ωB97M-V against r²SCAN+rVV10": {"on_each_member's_sign": {"agree": 2, "disagree": 0}, "on_each_pair's_order": {"agree": 1, "disagree": 0}, "mean_difference": 0.045, "mean_absolute_difference_as_percent_of_the_mean_size": 2.1, "mean_absolute_difference_in_changes_between_members_as_percent_of_their_mean_size": 1.1}, "CCSD(T) on a cluster against r²SCAN+rVV10": {"on_each_member's_sign": {"agree": 2, "disagree": 0}, "on_each_pair's_order": {"agree": 1, "disagree": 0}, "mean_difference": 0.045, "mean_absolute_difference_as_percent_of_the_mean_size": 2.1, "mean_absolute_difference_in_changes_between_members_as_percent_of_their_mean_size": 1.1}, "RPBE against r²SCAN+rVV10": {"on_each_member's_sign": {"agree": 2, "disagree": 0}, "on_each_pair's_order": {"agree": 1, "disagree": 0}, "mean_difference": 1.04, "mean_absolute_difference_as_percent_of_the_mean_size": 47.7, "mean_absolute_difference_in_changes_between_members_as_percent_of_their_mean_size": 3.2}}}, {"quantity": "the saddle's energy from the gas, in eV", "methods_and_checks": ["Plane-wave PAW DFT on slabs in the DFT code, with no zero-point terms. A learned potential proposed the structures, r²SCAN+rVV10 converged them, and any other method is a single point on those. This sort of step missed our check against measurements. Against 4 measured apparent activation energies, of silanes with silica's OH and of water with Al–CH₃, with zero-point terms added, r²SCAN+rVV10 was off by 0.27 eV on average (31% of their mean size), and too low in 2. On the same structures the error was 0.26 eV (30%) in HSE06-D3(BJ), 0.28 eV (33%) in rev-vdW-DF2, 0.48 eV (56%) in RPBE. Of 5 differences over 0.3 eV between those cases, r²SCAN+rVV10 had the right sign in 3, and was off by 0.45 eV (55%) on average. One reference was measured in supercritical CO₂, and one is our slope through two measured rates. No barrier of a metal precursor, or on a nitride, was checked. As a rough test of energies, one molecule's ligand exchanges in r²SCAN+rVV10 released this share of a whole cycle's measured heat, which includes the film's condensation: 72% for Al₂O₃. RPBE has no dispersion term, so can put a state that dispersion binds, as it does a large adsorbed molecule, far too high. The methods' agreement is therefore also counted without it. A value “on a cluster” is a hybrid's on the slab, corrected to the named method on a cluster that is cut from it, and so isn't independent of that hybrid's."], "members": [{"member": "Me", "r²SCAN+rVV10": 2.06, "CCSD(T) on a cluster": 2.07, "HSE06-D3(BJ)": 2.0, "rev-vdW-DF2": 2.16, "RPBE": 3.72, "ωB97M-V": 2.06}, {"member": "NMe₂", "r²SCAN+rVV10": 1.12, "CCSD(T) on a cluster": 1.11, "HSE06-D3(BJ)": 1.07, "rev-vdW-DF2": 1.15, "RPBE": 2.75, "ωB97M-V": 1.12}], "agreement": {"margin": 0.03, "all methods but CCSD(T) on a cluster and RPBE": {"on_each_member's_sign": {"agree": 2, "disagree": 0}, "on_each_pair's_order": {"agree": 1, "disagree": 0}}, "all methods": {"on_each_member's_sign": {"agree": 2, "disagree": 0}, "on_each_pair's_order": {"agree": 1, "disagree": 0}}, "HSE06-D3(BJ) against r²SCAN+rVV10": {"on_each_member's_sign": {"agree": 2, "disagree": 0}, "on_each_pair's_order": {"agree": 1, "disagree": 0}, "mean_difference": -0.055, "mean_absolute_difference_as_percent_of_the_mean_size": 3.5, "mean_absolute_difference_in_changes_between_members_as_percent_of_their_mean_size": 1.1}, "rev-vdW-DF2 against r²SCAN+rVV10": {"on_each_member's_sign": {"agree": 2, "disagree": 0}, "on_each_pair's_order": {"agree": 1, "disagree": 0}, "mean_difference": 0.065, "mean_absolute_difference_as_percent_of_the_mean_size": 4.1, "mean_absolute_difference_in_changes_between_members_as_percent_of_their_mean_size": 7.4}, "ωB97M-V against r²SCAN+rVV10": {"on_each_member's_sign": {"agree": 2, "disagree": 0}, "on_each_pair's_order": {"agree": 1, "disagree": 0}, "mean_difference": 0.0, "mean_absolute_difference_as_percent_of_the_mean_size": 0.0, "mean_absolute_difference_in_changes_between_members_as_percent_of_their_mean_size": 0.0}, "CCSD(T) on a cluster against r²SCAN+rVV10": {"on_each_member's_sign": {"agree": 2, "disagree": 0}, "on_each_pair's_order": {"agree": 1, "disagree": 0}, "mean_difference": 0.0, "mean_absolute_difference_as_percent_of_the_mean_size": 0.6, "mean_absolute_difference_in_changes_between_members_as_percent_of_their_mean_size": 2.1}, "RPBE against r²SCAN+rVV10": {"on_each_member's_sign": {"agree": 2, "disagree": 0}, "on_each_pair's_order": {"agree": 1, "disagree": 0}, "mean_difference": 1.65, "mean_absolute_difference_as_percent_of_the_mean_size": 103.5, "mean_absolute_difference_in_changes_between_members_as_percent_of_their_mean_size": 3.2}}}, {"quantity": "the adsorption energy, in eV", "methods_and_checks": ["Plane-wave PAW DFT on slabs in the DFT code, with no zero-point terms. A learned potential proposed the structures, r²SCAN+rVV10 converged them, and any other method is a single point on those. This sort of step missed our check against measurements. Against 4 measured apparent activation energies, of silanes with silica's OH and of water with Al–CH₃, with zero-point terms added, r²SCAN+rVV10 was off by 0.27 eV on average (31% of their mean size), and too low in 2. On the same structures the error was 0.26 eV (30%) in HSE06-D3(BJ), 0.28 eV (33%) in rev-vdW-DF2, 0.48 eV (56%) in RPBE. Of 5 differences over 0.3 eV between those cases, r²SCAN+rVV10 had the right sign in 3, and was off by 0.45 eV (55%) on average. One reference was measured in supercritical CO₂, and one is our slope through two measured rates. No barrier of a metal precursor, or on a nitride, was checked. As a rough test of energies, one molecule's ligand exchanges in r²SCAN+rVV10 released this share of a whole cycle's measured heat, which includes the film's condensation: 72% for Al₂O₃. RPBE has no dispersion term, so can put a state that dispersion binds, as it does a large adsorbed molecule, far too high. The methods' agreement is therefore also counted without it. A value “on a cluster” is a hybrid's on the slab, corrected to the named method on a cluster that is cut from it, and so isn't independent of that hybrid's."], "members": [{"member": "Me", "r²SCAN+rVV10": -0.6, "CCSD(T) on a cluster": -0.64, "HSE06-D3(BJ)": -0.65, "rev-vdW-DF2": -0.53, "RPBE": 0.31, "ωB97M-V": -0.64}, {"member": "NMe₂", "r²SCAN+rVV10": -0.61, "CCSD(T) on a cluster": -0.65, "HSE06-D3(BJ)": -0.66, "rev-vdW-DF2": -0.53, "RPBE": 0.31, "ωB97M-V": -0.64}], "agreement": {"margin": 0.03, "all methods but CCSD(T) on a cluster and RPBE": {"on_each_member's_sign": {"agree": 2, "disagree": 0}, "on_each_pair's_order": {"agree": 0, "disagree": 0, "too_close_to_tell": 1}}, "all methods": {"on_each_member's_sign": {"agree": 0, "disagree": 2}, "on_each_pair's_order": {"agree": 0, "disagree": 0, "too_close_to_tell": 1}}, "HSE06-D3(BJ) against r²SCAN+rVV10": {"on_each_member's_sign": {"agree": 2, "disagree": 0}, "on_each_pair's_order": {"agree": 0, "disagree": 0, "too_close_to_tell": 1}, "mean_difference": -0.05, "mean_absolute_difference_as_percent_of_the_mean_size": 8.3, "mean_absolute_difference_in_changes_between_members_as_percent_of_their_mean_size": null}, "rev-vdW-DF2 against r²SCAN+rVV10": {"on_each_member's_sign": {"agree": 2, "disagree": 0}, "on_each_pair's_order": {"agree": 0, "disagree": 0, "too_close_to_tell": 1}, "mean_difference": 0.075, "mean_absolute_difference_as_percent_of_the_mean_size": 12.4, "mean_absolute_difference_in_changes_between_members_as_percent_of_their_mean_size": null}, "ωB97M-V against r²SCAN+rVV10": {"on_each_member's_sign": {"agree": 2, "disagree": 0}, "on_each_pair's_order": {"agree": 0, "disagree": 0, "too_close_to_tell": 1}, "mean_difference": -0.035, "mean_absolute_difference_as_percent_of_the_mean_size": 5.8, "mean_absolute_difference_in_changes_between_members_as_percent_of_their_mean_size": null}, "CCSD(T) on a cluster against r²SCAN+rVV10": {"on_each_member's_sign": {"agree": 2, "disagree": 0}, "on_each_pair's_order": {"agree": 0, "disagree": 0, "too_close_to_tell": 1}, "mean_difference": -0.04, "mean_absolute_difference_as_percent_of_the_mean_size": 6.6, "mean_absolute_difference_in_changes_between_members_as_percent_of_their_mean_size": null}, "RPBE against r²SCAN+rVV10": {"on_each_member's_sign": {"agree": 0, "disagree": 2}, "on_each_pair's_order": {"agree": 0, "disagree": 0, "too_close_to_tell": 1}, "mean_difference": 0.915, "mean_absolute_difference_as_percent_of_the_mean_size": 151.2, "mean_absolute_difference_in_changes_between_members_as_percent_of_their_mean_size": null}}}, {"quantity": "the reaction energy, in eV", "methods_and_checks": ["Plane-wave PAW DFT on slabs in the DFT code, with no zero-point terms. A learned potential proposed the structures, r²SCAN+rVV10 converged them, and any other method is a single point on those. This sort of step missed our check against measurements. Against 4 measured apparent activation energies, of silanes with silica's OH and of water with Al–CH₃, with zero-point terms added, r²SCAN+rVV10 was off by 0.27 eV on average (31% of their mean size), and too low in 2. On the same structures the error was 0.26 eV (30%) in HSE06-D3(BJ), 0.28 eV (33%) in rev-vdW-DF2, 0.48 eV (56%) in RPBE. Of 5 differences over 0.3 eV between those cases, r²SCAN+rVV10 had the right sign in 3, and was off by 0.45 eV (55%) on average. One reference was measured in supercritical CO₂, and one is our slope through two measured rates. No barrier of a metal precursor, or on a nitride, was checked. As a rough test of energies, one molecule's ligand exchanges in r²SCAN+rVV10 released this share of a whole cycle's measured heat, which includes the film's condensation: 72% for Al₂O₃. RPBE has no dispersion term, so can put a state that dispersion binds, as it does a large adsorbed molecule, far too high. The methods' agreement is therefore also counted without it. A value “on a cluster” is a hybrid's on the slab, corrected to the named method on a cluster that is cut from it, and so isn't independent of that hybrid's."], "members": [{"member": "Me", "r²SCAN+rVV10": -1.12, "CCSD(T) on a cluster": -1.21, "HSE06-D3(BJ)": -1.18, "rev-vdW-DF2": -0.98, "RPBE": 0.07, "ωB97M-V": -1.17}, {"member": "NMe₂", "r²SCAN+rVV10": -0.46, "HSE06-D3(BJ)": -0.58, "rev-vdW-DF2": -0.37, "RPBE": 0.24, "ωB97M-V": -0.51}], "agreement": {"margin": 0.03, "all methods but CCSD(T) on a cluster and RPBE": {"on_each_member's_sign": {"agree": 2, "disagree": 0}, "on_each_pair's_order": {"agree": 1, "disagree": 0}}, "all methods": {"on_each_member's_sign": {"agree": 0, "disagree": 2}, "on_each_pair's_order": {"agree": 1, "disagree": 0}}, "HSE06-D3(BJ) against r²SCAN+rVV10": {"on_each_member's_sign": {"agree": 2, "disagree": 0}, "on_each_pair's_order": {"agree": 1, "disagree": 0}, "mean_difference": -0.09, "mean_absolute_difference_as_percent_of_the_mean_size": 11.4, "mean_absolute_difference_in_changes_between_members_as_percent_of_their_mean_size": 9.1}, "rev-vdW-DF2 against r²SCAN+rVV10": {"on_each_member's_sign": {"agree": 2, "disagree": 0}, "on_each_pair's_order": {"agree": 1, "disagree": 0}, "mean_difference": 0.115, "mean_absolute_difference_as_percent_of_the_mean_size": 14.6, "mean_absolute_difference_in_changes_between_members_as_percent_of_their_mean_size": 7.6}, "ωB97M-V against r²SCAN+rVV10": {"on_each_member's_sign": {"agree": 2, "disagree": 0}, "on_each_pair's_order": {"agree": 1, "disagree": 0}, "mean_difference": -0.05, "mean_absolute_difference_as_percent_of_the_mean_size": 6.3, "mean_absolute_difference_in_changes_between_members_as_percent_of_their_mean_size": 0.0}, "RPBE against r²SCAN+rVV10": {"on_each_member's_sign": {"agree": 0, "disagree": 2}, "on_each_pair's_order": {"agree": 1, "disagree": 0}, "mean_difference": 0.945, "mean_absolute_difference_as_percent_of_the_mean_size": 119.6, "mean_absolute_difference_in_changes_between_members_as_percent_of_their_mean_size": 74.2}}}]}